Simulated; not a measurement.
{"formula": "SrNi3(CO3)4", "space_group": "R32", "property": "electric field gradients and quadrupole couplings", "method": {"name": "r²SCAN+U (U = 2.4 eV on Ni)", "program": "our DFT code", "known_error": "In our tests on 74 crystals, none a known magnet or with a U, 83 quadrupole couplings lay typically 10% from the measured ones, but small ones can be far off, and in four salts with nearly degenerate d orbitals Fe's Mössbauer splittings were mostly 1.6 to 3 times too large."}, "notes": ["The gradients are for atoms at rest. Vzz is the tensor's principal value of largest size. A coupling is the size of eQVzz/h, for the isotope's tabulated quadrupole moment Q (Stone, IAEA, INDC(NDS)-0833, 2021). A site's number counts its element's sites in the structure's order.", "The gradient at Ni is less sure than the known error says. In our repeats of gradients over 0.3 × 10²¹ V/m² that passed our other checks, our DFT code's and VASP's sizes differed by over a quarter at 17 of 48 sites of Ni and 12 of 44 of Ir, against 4% of all others.", "The gradients are those of the magnetic state, whose order, uneven filling of the orbitals or slight distortion can give a site a gradient or an asymmetry that the structure's symmetry forbids. Where it makes a site's atoms differ, the largest is given. An NQR line leaves out the hyperfine field of that order, which would split it.", "The remaining notes are on the crystal's structure and ground state.", "In our tests on oxides of divalent Mn or Ni, the gap in r²SCAN with a U was mostly too narrow, by up to 1.8 eV.", "r²SCAN+U can choose the wrong magnetic order, or give one to a crystal that really has none."], "caution": "Some of these results are doubtful; see the notes after them.", "values": {"sites": {"Sr": {"Vzz_1e21_V_per_m2": -5.32, "asymmetry": 0.0, "isotope": "87Sr", "quadrupole_coupling_size_MHz": 39.2, "highest_NQR_line_MHz": 6.54}, "Ni": {"Vzz_1e21_V_per_m2": 1.09, "asymmetry": 0.04, "isotope": "61Ni", "quadrupole_coupling_size_MHz": 4.27, "highest_NQR_line_MHz": 2.13}, "C1": {"Vzz_1e21_V_per_m2": 2.89, "asymmetry": 0.0}, "C2": {"Vzz_1e21_V_per_m2": 2.87, "asymmetry": 0.12}, "O1": {"Vzz_1e21_V_per_m2": 12.5, "asymmetry": 0.8, "Vzz_axis": "at right angles to c (towards a neighbouring C)", "isotope": "17O", "quadrupole_coupling_size_MHz": 7.71, "highest_NQR_line_MHz": 2.11}, "O2": {"Vzz_1e21_V_per_m2": -13.4, "asymmetry": 0.91, "Vzz_axis": "at 90° to its shortest bond (to C)", "isotope": "17O", "quadrupole_coupling_size_MHz": 8.31, "highest_NQR_line_MHz": 2.23}, "O3": {"Vzz_1e21_V_per_m2": 12.8, "asymmetry": 0.95, "Vzz_axis": "towards a neighbouring C", "isotope": "17O", "quadrupole_coupling_size_MHz": 7.89, "highest_NQR_line_MHz": 2.11}}}, "structure": {"cell": {"a": 9.537, "c": 7.835}, "sites": [["Sr", "3a", 0, 0, 0], ["Ni", "9d", 0.5462, 0, 0], ["C", "3b", 0, 0, 0.5], ["C", "9e", 0.4515, 0, 0.5], ["O", "9e", 0.588, 0, 0.5], ["O", "9e", 0.8648, 0, 0.5], ["O", "18f", 0.0123, 0.2118, 0.1899]], "relaxed_in": "r²SCAN+U (U = 2.4 eV on Ni)", "starting_structure": "a calculated one from the Alexandria database"}, "ground_state": {"method": "r²SCAN+U", "program": "our DFT code", "energy_above_hull_meV_per_atom": 37, "magnetic_order": "ferrimagnetic", "kind_of_order_is_decided_in_this_method": false}, "notes_on_the_results": {"notes": ["By Löwdin's projections, O1's p orbital along the axis of Vzz holds 1.44 electrons, and the two across it 1.75 each on average; O2's p orbital along the axis of Vzz holds 1.85 electrons, and the two across it 1.55 each on average; O3's p orbital along the axis of Vzz holds 1.44 electrons, and the two across it 1.74 each on average. These counts move charge from anions to cations, so they compare only between sites with like neighbours, and to about 0.03 electron. In our tests such counts followed large changes of a gradient, but not always those of about 10%.", "Where the asymmetry is near 1, Vzz's sign and axis say little.", "The remaining notes are on the crystal's structure and ground state.", "The magnetic order is undecided, since the lowest states are too close to rank with confidence.", "The gap depends on the order: in r²SCAN+U and on the same k-points, another state, with opposed spins and no net moment, has a gap that is 0.06 eV wider."]}, "run_times": {"this_property": ["Our DFT code, r²SCAN+U single point with electric field gradients (20 atoms, 6×6×6 k-mesh, spin-polarised): 63 s on 16 vCPUs (AMD EPYC).", "Our DFT code, r²SCAN+U single point (20 atoms, 6×6×6 k-mesh, spin-polarised): 69 s on 16 vCPUs (AMD EPYC).", "Together these used 35 vCPU-minutes."]}}